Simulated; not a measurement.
{"material": "rutile TiO₂ with 6 Zr for Ti in 8 formula units, with its cations in a quasi-random order, stress-free", "wanted": "its energy against competing phases", "series": ["rutile TiO₂ with n times 1 Zr for Ti, with its cations in a quasi-random order, stress-free: the share changes", "rutile TiO₂ with 6 M for Ti in 8 formula units, with its cations in a quasi-random order, stress-free: M changes"], "method": "Plane-wave PAW DFT in VASP 6.6.1 (a patched build, r10), at 0 K and without spin, in a neutral periodic cell, Ti₂Zr₆O₁₆. It has a cutoff of 600 eV, mostly the GW potentials, a correction for Pulay stress, and 16 k-points, moved a quarter of a step off Γ. Its cations' order is the one in that cell whose pair correlations are nearest to a random alloy's. The learned potential PET-MAD searched for distortions from 34 shaken starts, and PBEsol relaxed its lowest minimum. As the cell repeats, its remaining Ti atoms form endless rows of sites under 4.7 Å apart. Each functional relaxed the atoms and the lattice itself, and went on downhill wherever a vibration at Γ was unstable, alone or with a strain, whose stiffness was taken from the learned potential. So only distortions with this cell's period were tried. Each other phase has its own search and relaxations, in a cell and on a k-mesh of its own. The α-PbO₂-type, brookite and baddeleyite-type cells had no test of their vibrations in DFT. HSE06's energies are for the r²SCAN+rVV10 structures, as PBEsol's on a fine k-mesh plus the hybrid's change from it on a coarse one.", "definitions": "A formula unit is that of the undoped host, TiO₂, with its share of any added or missing atoms. Energies have no zero-point or thermal part, and no surfaces. A cell's framework is the bonds of the cations on Ti's sites, up to 1.3 times each one's mean length. The cell counts as its phase while it keeps most of the ideal framework's bonds, gains few others, and keeps roughly its shape, so it may be tilted, distorted, or rebuilt around a dopant. Coordinations are Hoppe's effective ones.", "known_errors": ["Against measurements, where the first method is judged by marks that were set beforehand.", "The enthalpy from undoped rutile to anatase, brookite and α-PbO₂-type TiO₂, in r²SCAN+rVV10, PBEsol, the LDA and HSE06: 3 changes are off by 169%, 287%, 240% and 305% of their mean size (mark 50%); the sign is right in 0, 0, 0 and 0 of 3 (mark 100%). That misses.", "Every method here puts undoped anatase, brookite and α-PbO₂-type TiO₂ below rutile, though all three are measured to lie above it.", "In four cases, finer k-meshes moved these energies by up to 1.5 meV per formula unit (6% of that difference), and HSE06's by up to 4 meV (1% of that one).", "A doped cell is one arrangement, and not an average over them. So the arrangement, and the cell's shape, can decide the sign of a change, and of a trend with the share.", "The learned potential slightly favours polar forms. Of the first 135 cells that were searched again from another seed, two ended lower, by 1 and 4 meV per formula unit. "], "doubts": ["Some of these results are doubtful; see the notes after them."], "the anatase phase's energy over the rutile one's, in meV per formula unit": {"r²SCAN+rVV10": 3.8, "PBEsol": -67.2, "LDA": -38.3, "HSE06": -91.0, "methods_agree_on_the_sign": "no"}, "the brookite phase's energy over the rutile one's, in meV per formula unit": {"r²SCAN+rVV10": -5.3, "PBEsol": -34.2, "LDA": -25.5, "HSE06": -33.7, "methods_agree_on_the_sign": "yes"}, "the baddeleyite-type phase's energy over the rutile one's, in meV per formula unit": {"r²SCAN+rVV10": -134.6, "PBEsol": -149.8, "LDA": -209.4, "HSE06": -63.7, "methods_agree_on_the_sign": "yes"}, "changes": {"from": "rutile TiO₂, stress-free", "the anatase phase's energy over the rutile one's, in meV per formula unit": {"r²SCAN+rVV10": 8.1, "PBEsol": -4.4, "LDA": -3.7, "HSE06": 0.3, "methods_agree_on_the_sign": "no"}, "the brookite phase's energy over the rutile one's, in meV per formula unit": {"r²SCAN+rVV10": 10.4, "PBEsol": 7.1, "LDA": 5.9, "HSE06": 7.1, "methods_agree_on_the_sign": "yes"}, "the baddeleyite-type phase's energy over the rutile one's, in meV per formula unit": {"r²SCAN+rVV10": -189.5, "PBEsol": -163.7, "LDA": -166.7, "HSE06": -190.0, "methods_agree_on_the_sign": "yes"}}, "each_phase_in_r²SCAN+rVV10": {"rutile": {"space_group": "Cm", "a_b_c_A": [4.799, 4.799, 3.181], "volume_per_formula_unit_A3": 36.63, "mean_bond_A_and_coordination": {"Ti": [1.96, 5.5], "Zr": [2.095, 6.0]}, "framework's_bonds": {"ideal": 48, "lost": 0, "new": 0}, "largest_shift_from_an_ideal_site_A": 0.18, "HSE06_gap_eV": 4.34}, "anatase": {"space_group": "P-1", "a_b_c_A": [3.945, 3.942, 10.425], "volume_per_formula_unit_A3": 40.53, "mean_bond_A_and_coordination": {"Ti": [1.974, 5.9], "Zr": [2.083, 5.9]}, "framework's_bonds": {"ideal": 48, "lost": 0, "new": 0}, "largest_shift_from_an_ideal_site_A": 0.21, "HSE06_gap_eV": 4.45}, "α-PbO₂-type": {"no_value": "In the search with the learned potential it turned into another structure from every start, so DFT didn't relax it."}, "brookite": {"space_group": "Pc", "a_b_c_A": [9.797, 5.68, 5.424], "volume_per_formula_unit_A3": 37.73, "mean_bond_A_and_coordination": {"Zr": [2.089, 5.9], "Ti": [1.963, 5.7]}, "framework's_bonds": {"ideal": 48, "lost": 0, "new": 0}, "largest_shift_from_an_ideal_site_A": 0.17, "HSE06_gap_eV": 4.68}, "baddeleyite-type": {"space_group": "P1", "a_b_c_A": [5.052, 5.153, 5.228], "volume_per_formula_unit_A3": 33.58, "mean_bond_A_and_coordination": {"Ti": [2.019, 6.1], "Zr": [2.132, 6.7]}, "framework's_bonds": {"ideal": 56, "lost": 0, "new": 0}, "largest_shift_from_an_ideal_site_A": 0.17, "HSE06_gap_eV": 4.5}}, "notes_on_the_results": {"doubts": ["From some starts the learned potential relaxed the brookite cell into another structure, which it put about 89 meV per formula unit lower, so that cell is probably only metastable."]}, "run_times": ["a search with the learned potential PET-MAD, 5 runs (24 atoms): 59 to 92 s each on 16 vCPUs (AMD EPYC, Intel Xeon).", "PBEsol relaxation in VASP, 8 runs (24 atoms): 75 to 353 s each on 16 vCPUs (AMD EPYC).", "PBEsol forces on displaced atoms in VASP, 11 runs (24 atoms): 719 to 3,006 s each on 16 vCPUs (AMD EPYC, Intel Xeon).", "r²SCAN+rVV10 relaxation in VASP, 5 runs (24 atoms): 427 to 1,390 s each on 16 vCPUs (AMD EPYC, Intel Xeon).", "PBEsol permittivity and Born charges by perturbation theory in VASP, 3 runs (24 atoms): 679 to 1,530 s each on 16 vCPUs (AMD EPYC, Intel Xeon).", "r²SCAN+rVV10 forces on displaced atoms in VASP, 9 runs (24 atoms): 671 to 1,064 s each on 16 vCPUs (AMD EPYC, Intel Xeon).", "r²SCAN+rVV10 relaxation under constant forces in VASP, 2 runs (24 atoms): 1,337 to 1,536 s each on 16 vCPUs (AMD EPYC).", "r²SCAN+rVV10 levels on a fine mesh in VASP (24 atoms): 669 s on 16 vCPUs (AMD EPYC).", "PBEsol relaxation under constant forces in VASP, 2 runs (24 atoms): 262 to 336 s each on 16 vCPUs (Intel Xeon).", "PBEsol levels on a fine mesh in VASP, 5 runs (24 atoms): 175 to 539 s each on 16 vCPUs (AMD EPYC, Intel Xeon).", "LDA relaxation in VASP, 4 runs (24 atoms): 69 to 383 s each on 16 vCPUs (AMD EPYC, Intel Xeon).", "LDA forces on displaced atoms in VASP, 4 runs (24 atoms): 411 to 992 s each on 16 vCPUs (AMD EPYC).", "LDA permittivity and Born charges by perturbation theory in VASP (24 atoms): 1,054 s on 16 vCPUs (AMD EPYC).", "LDA relaxation under constant forces in VASP, 2 runs (24 atoms): 209 to 245 s each on 16 vCPUs (AMD EPYC, Intel Xeon).", "LDA levels on a fine mesh in VASP (24 atoms): 176 s on 16 vCPUs (Intel Xeon).", "HSE06 single point in VASP, 4 runs (24 atoms): 535 to 1,039 s each on 32 vCPUs (AMD EPYC).", "dielectric-dependent hybrid single point in VASP (24 atoms): 431 s on 32 vCPUs (Intel Xeon).", "a relaxation with the learned potential PET-MAD (24 atoms): 29 s on 8 vCPUs (Intel Xeon)."]}